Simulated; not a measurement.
{"formula": "LaNi2Zn4", "space_group": "P4_2/mnm", "property": "relaxed structure and formation energy", "method": {"name": "r²SCAN", "program": "dft", "known_error": "On alloys and other crystals with few anions or none in our tests, it missed measured formation enthalpies by 0.05 eV per atom and volumes by 1.5% on average. Its competing phases and elements may have used any of our builds. Put on one zero, their energies agreed within 0.13 meV per atom in nine of ten, but about one magnetic run in fifty ended in another state."}, "notes": ["A learned potential took the relaxation's first steps, and DFT finished it. No distortion of lower symmetry was looked for, except any that an order of spins or orbitals brings, so the crystal may be unstable against one.", "The hull is built from a list of measured and predicted phases of these elements, in the same method. Most of those were relaxed by a learned potential and then loosely by DFT, which in a few left the potential's cell as it was.", "In our tests the cohesive energies of 22 transition metals missed by 0.4 eV per atom on average, and a compound carries its elements' errors in proportion.", "The states at the Fermi level are averaged over about 0.1 eV.", "The formation energy is relative to double hcp La, ferromagnetic fcc Ni and hcp Zn.", "Our list of phases has no other structure of this formula, so none was compared."], "structure": {"cell": {"a": 7.333, "c": 4.088}, "sites": [["La", "2a", 0, 0, 0], ["Ni", "4f", 0.2673, 0.2673, 0], ["Zn", "8i", 0.1536, 0.5882, 0]], "relaxed_in": "r²SCAN", "before_relaxation": {"source": "a calculated one from the Alexandria database", "space_group": "P4_2/mnm", "cell": {"a": 7.471, "c": 4.085}, "sites": [["La", "2a", 0, 0, 0], ["Ni", "4f", 0.2736, 0.2736, 0], ["Zn", "8i", 0.1548, 0.5894, 0]]}}, "values": {"formation_energy_eV_per_atom": -0.344, "energy_above_hull_meV_per_atom": 8, "cohesive_energy_eV_per_atom": 3.08, "band_gap_eV": 0.0, "states_at_fermi_level_per_eV_per_atom": 0.45, "unenhanced_sommerfeld_coefficient_mJ_per_K2_per_mol_of_atoms": 1.06, "density_g_per_cm3": 7.82, "volume_Å3_per_atom": 15.7, "magnetic_order": "none", "dimensions_of_bonding": 3, "is_polar": false, "nearest_neighbours_Å": {"Ni–Zn": 2.5, "La–Ni": 2.77}, "neighbours": {"La": "6 Ni (2 at 2.77 and 4 at 3.16 Å, the nearest two 180° apart) and 12 Zn (4 at 3.22 and 8 at 3.32 Å)", "Ni": "6 Zn at 2.50 Å and 3 La (1 at 2.77 and 2 at 3.16 Å)", "Zn": "3 Ni at 2.50 Å, 6 Zn (1 at 2.60, 1 at 2.68 and 4 at 2.75 Å) and 3 La (1 at 3.22 and 2 at 3.32 Å) [1 more Ni at 3.26 Å]"}, "lowest_mixture_of_other_formulas": [{"formula": "LaNi2Zn3", "space_group": "P6/mmm", "share_of_atoms": 0.714, "formation_energy_eV_per_atom": -0.367, "structure_is_by_analogy": true}, {"formula": "LaNi2Zn9", "space_group": "I4_1/amd", "share_of_atoms": 0.286, "formation_energy_eV_per_atom": -0.315, "structure_is_from": "Alexandria"}], "energy_above_that_mixture_meV_per_atom": 8}, "notes_on_the_results": {"notes": ["The relaxed crystal is itself among the listed phases, one from Alexandria.", "No lower state came from starting with parallel or opposed spins."]}, "run_times": {"relaxation_and_ground_state": ["The learned potential PET-OMat, first guess at the structure, which DFT may not use (14 atoms): 11 s on 4 vCPUs (AMD EPYC).", "r²SCAN single point, 7 runs (14 atoms): from 13 s (160 k-points, light settings) to 26 s (160 k-points, spin-polarised, light settings) on 4 vCPUs (AMD EPYC), summing to 2.3 min.", "r²SCAN single point, 5 runs (spin-polarised, light settings): from 10 s (14 atoms, 160 k-points) to 20 s (28 atoms, 80 k-points) on 16 vCPUs (AMD EPYC), summing to 76 s.", "r²SCAN relaxation, 2 runs (14 atoms): 14 s (225 k-points, 6 steps) and 18 s (384 k-points, 4 steps) on 16 vCPUs (AMD EPYC).", "r²SCAN single point with band energies (14 atoms, 192 k-points, bands at 128 k-points): 22 s on 16 vCPUs (AMD EPYC).", "Together these used 45 vCPU-minutes."]}}